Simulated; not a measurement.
{"series": "Crystals of Hf with 2 ligands bound by 1 N, 2 ligands bound by 2 O", "what_changes": "the ligands, or the crystal's form", "about": "These values are gathered from the members' own records, and the series may have further members that aren't given here. A pair of members is compared in the methods that have both. The methods disagree on it if two put it in opposite orders, each by more than any stated margin, and it's otherwise too close to tell if one is within that margin. Signs are counted likewise. A percentage is null where the mean size is within the margin. Agreement between methods doesn't show that they're right.", "quantities": [{"quantity": "the static energy of sublimation, in kJ/mol", "methods_and_checks": ["Plane-wave PAW DFT in VASP 6.6.1, at 520 eV, without spin–orbit coupling. rev-vdW-DF2 relaxed the crystal, with its cell and in its starting symmetry unless a mode at Γ proved clearly unstable, and the free molecule. r²SCAN-D4, r²SCAN+rVV10 and, in all but the dearest crystals, PBE0-D4 are single points on those structures. The compound is taken to stay this crystal and to evaporate whole: melting, other crystal forms, the loss of a ligand and decomposition weren't calculated, so a value doesn't show that it can be sublimed. In a check against measurements, rev-vdW-DF2 met our marks for enthalpies and temperatures, but missed our mark for changes between like compounds. They're mostly halides, carbonyls, cyclopentadienyls and β-diketonates, with no amide or alkoxide. Some vibrations, single points and gases' shapes were redone after its first scores. On 69 measured crystals the enthalpy's mean error was 13% in rev-vdW-DF2, 13% in r²SCAN-D4, 19% in r²SCAN+rVV10 and 11% in PBE0-D4, with biases of +8%, +3%, +17% and +3%. Part of that is the measurements', as two of one compound differ by 13% on average, in the 39 that have several. In rev-vdW-DF2 the change between 92 like pairs was off by 14 kJ/mol (81% of its mean size), with the right sign in 40 of the 53 changes of 10 kJ/mol or more. On 29, the kelvins at which a measured pressure is reached were off by 8%, 12%, 8% and 12%, in that order of methods, and the pressures by a mean 1.0, 1.6, 1.0 and 1.7 powers of ten. For the 16 metal-organics, hypothetical packings included, log10 of the calculated pressure over the measured one averaged +1.2, +1.9, +0.1 and +2.4, and 9 M(acac)3's entropies of sublimation were 12 to 20% too high, which r²SCAN+rVV10's high enthalpies offset. Hypothetical packings were off by 24% in 25 enthalpies and 15% in 6 temperatures, in rev-vdW-DF2. The worst temperature, ZrBr4's, was off by -44%."], "members": [{"member": "Hf(C11H19O4)2(NMe2)2 (C11H19O4 is CC(C)(C)OC(=O)C=C([O-])OC(C)(C)C; NMe2 is C[N-]C) in P-1, hypothetical, packed as its analogue in COD 7007227", "rev-vdW-DF2": 143.1, "r²SCAN-D4": 122.6, "r²SCAN+rVV10": 146.6, "PBE0-D4": 119.2}, {"member": "Hf(C11H19O4)2(NEt2)2 (C11H19O4 is CC(C)(C)OC(=O)C=C([O-])OC(C)(C)C; NEt2 is CC[N-]CC) in P-1, COD 7203103", "rev-vdW-DF2": 172.0, "r²SCAN-D4": 148.8, "r²SCAN+rVV10": 177.7, "PBE0-D4": 140.6}], "agreement": {"margin": 2.0, "all methods": {"on_each_member's_sign": {"agree": 2, "disagree": 0}, "on_each_pair's_order": {"agree": 1, "disagree": 0}}, "r²SCAN-D4 against rev-vdW-DF2": {"on_each_member's_sign": {"agree": 2, "disagree": 0}, "on_each_pair's_order": {"agree": 1, "disagree": 0}, "mean_difference": -21.8, "mean_absolute_difference_as_percent_of_the_mean_size": 13.9, "mean_absolute_difference_in_changes_between_members_as_percent_of_their_mean_size": 9.3}, "r²SCAN+rVV10 against rev-vdW-DF2": {"on_each_member's_sign": {"agree": 2, "disagree": 0}, "on_each_pair's_order": {"agree": 1, "disagree": 0}, "mean_difference": 4.6, "mean_absolute_difference_as_percent_of_the_mean_size": 2.9, "mean_absolute_difference_in_changes_between_members_as_percent_of_their_mean_size": 7.6}, "PBE0-D4 against rev-vdW-DF2": {"on_each_member's_sign": {"agree": 2, "disagree": 0}, "on_each_pair's_order": {"agree": 1, "disagree": 0}, "mean_difference": -27.6, "mean_absolute_difference_as_percent_of_the_mean_size": 17.5, "mean_absolute_difference_in_changes_between_members_as_percent_of_their_mean_size": 26.0}}}]}